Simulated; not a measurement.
{"formula": "NaTlPaCl6", "space_group": "P-31c", "property": "Bader charges", "method": {"name": "r²SCAN+rVV10, with Bader's analysis of the density", "program": "our DFT code", "known_error": "In our tests on over 100 crystals, our DFT code's and VASP's mean charges of an element differed by 0.01 e in the median, and by about 0.3 e at most, in perchlorates, where our DFT code's match a calculation with all the electrons."}, "notes": ["A Bader charge is not an oxidation state: in a salt it's usually smaller, and in an alloy it also counts how the atoms share the space.", "Our own script averages the atoms' charges, and gives any maximum of the density on a bond between two like atoms of a non-metal or metalloid to those atoms.", "The values leave out spin–orbit coupling.", "The remaining notes are on the crystal's structure and ground state.", "Few compounds of Pa have been made, so a missing competing phase is likelier than usual.", "A partly filled 5f shell has several states in r²SCAN, and a calculation can end in one that is up to 0.1 eV per atom above the lowest, with another gap and another ranking of the magnetic orders.", "r²SCAN puts the filled 5f levels of protactinium too high and the empty ones too low, so the real gap may be much wider than r²SCAN's, as it was by 1.5 to 2 eV in our tests of three dioxides.", "With spin–orbit coupling a gap in r²SCAN+rVV10 is usually too narrow, so it needn't be nearer the real one than the gap without.", "r²SCAN+rVV10 can choose the wrong magnetic order, or give one to a crystal that really has none."], "caution": "The crystal's structure or ground state is in some doubt; see the notes after the results.", "structure": {"cell": {"a": 7.104, "c": 13.039}, "sites": [["Na", "2c", "1/3", "2/3", 0.25], ["Tl", "2b", 0, 0, 0], ["Pa", "2d", "2/3", "1/3", 0.25], ["Cl", "12i", 0.0131, 0.3763, 0.6334]], "relaxed_in": "r²SCAN+rVV10", "starting_structure": "a calculated one from the Alexandria database"}, "values": {"mean_charges_e": {"Na": 0.88, "Tl": 0.8, "Pa": 2.5, "Cl": -0.7}, "mean_basin_volumes_Å3": {"Na": 9.1, "Tl": 32.7, "Pa": 19.7, "Cl": 35.8}}, "ground_state": {"method": "r²SCAN+rVV10", "program": "our DFT code", "energy_above_hull_meV_per_atom": 18, "magnetic_order": "ferromagnetic", "kind_of_order_is_decided_in_this_method": false}, "notes_on_the_results": {"notes": ["The basins leave out 3% of the cell, where the density is under 0.001 electrons per bohr³.", "The remaining notes are on the crystal's structure and ground state.", "The ground state's moments on protactinium are the spins alone, without the orbital moments that spin–orbit coupling brings. The real moments on protactinium, and their order, may be quite different, or they may vanish.", "The magnetic order is undecided, since the lowest states are too close to rank with confidence. The spins lie 7.1 Å or more apart and hardly couple, so they would be paramagnetic at all but the lowest temperatures."]}, "run_times": {"this_property": ["Our DFT code, r²SCAN+rVV10 single point with Bader charges (18 atoms, 75 k-points, spin-polarised): 28 s on 16 vCPUs (AMD EPYC)."]}}